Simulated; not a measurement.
{"formula": "Fe2Co5Si", "space_group": "Pbam", "property": "plasma frequency and Fermi velocity", "method": {"name": "r²SCAN", "program": "The DFT code and BoltzTraP2 26.3.1", "known_error": "In our tests on 28 metals, its plasma frequencies missed the measured ones by 13% in the median and were mostly too high, most of all in the magnets Fe and FeSn, at 1.7 and 2.6 times the measured."}, "notes": ["BoltzTraP2 interpolated the bands from 1365 irreducible k-points. The sums over the Fermi surface are at 300 K, without spin–orbit coupling. The plasma frequency is Drude's, unscreened. All electrons are taken to have one mean free path λ, which isn't calculated. Correlations that make electrons heavier are left out.", "These are the figures of the magnetic order that is given, and can change much with that order.", "The remaining notes are on the crystal's structure and ground state.", "r²SCAN puts the magnetic metals Cr, Fe and Co too low in energy beside many of their compounds, so one that has been made can seem unstable, most of all where that element is among its competing phases.", "r²SCAN can give a metal moments that are too large, or that the real one lacks, and can choose the wrong order."], "values": {"plasma_frequency_eV": 4.44, "rms_fermi_velocity_1e5_m_per_s": 3.99, "resistivity_times_mean_free_path_1e-16_ohm_m2": 12.9, "lowest_plasma_frequency_eV": 4.08, "highest_plasma_frequency_eV": 4.78, "resistivity_times_mean_free_path_along_best_axis_1e-16_ohm_m2": 11.2, "resistivity_times_mean_free_path_along_worst_axis_1e-16_ohm_m2": 16.0, "spin_polarisation_of_current_percent": 73}, "structure": {"cell": {"a": 4.817, "b": 9.442, "c": 3.862}, "sites": [["Fe", "4g", 0.1679, 0.1293, 0], ["Co", "2b", 0, 0, 0.5], ["Co", "4g", 0.173, 0.3859, 0], ["Co", "4h", 0.1292, 0.7459, 0.5], ["Si", "2d", 0, 0.5, 0.5]], "relaxed_in": "r²SCAN", "starting_structure": "a calculated one from the Alexandria database"}, "ground_state": {"method": "r²SCAN", "program": "dft", "energy_above_hull_meV_per_atom": 91, "magnetic_order": "ferromagnetic"}, "notes_on_the_results": {"notes": ["The plasma frequency is 4.78 eV along c, 4.43 along b and 4.08 along a, with a root mean square of 4.44.", "The resistivity times λ is 11.2 × 10⁻¹⁶ Ω m² along c, 12.2 along a and 16.0 along b, with a harmonic mean of 12.9.", "The mean plasma frequency is 4.12 eV for the majority spin and 1.64 eV for the minority spin, which add in squares. In these sums the two spins have 0.17 and 0.35 states per eV and atom, with root-mean-square velocities of 6.57 and 1.79 × 10⁵ m/s. With one relaxation time, the current's spin polarisation is 73%, in favour of the majority spin."]}, "run_times": {"this_property": ["r²SCAN single point with band energies, 16 runs (16 atoms, 504 k-points, spin-polarised): from 34 s (bands at 90 k-points) to 63 s (bands at 160 k-points) on 16 vCPUs, summing to 14 min.", "BoltzTraP2, band interpolation and Boltzmann transport, 4 runs (16 atoms, 20 bands): from 13 s (90 irreducible k-points) to 29 s (1,365 irreducible k-points) on 4 vCPUs (AMD EPYC), summing to 74 s.", "Together these used 3.7 vCPU-hours."]}}